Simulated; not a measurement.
{"formula": "AgI", "space_group": "F-43m", "property": "electronic permittivity and Born charges", "method": {"name": "HSE06 perturbation theory, with the ions held, on the structure from r²SCAN+rVV10", "program": "dft", "known_error": "In our tests of HSE06 on 19 crystals without moments, the electronic permittivity was typically 2% from the measured one, and at worst 35% too low."}, "notes": ["The indices and the reflectance, at normal incidence, hold well below the gap and above the vibrations, and the polarisability is by Clausius and Mossotti's relation.", "The structure's stability wasn't tested in HSE06.", "The values leave out spin–orbit coupling.", "The remaining notes are on the crystal's structure and ground state.", "A real form can lie above another if it is made at high pressure or temperature. DFT can also misrank two forms, as r²SCAN puts rutile above anatase, and hcp Co above bcc.", "r²SCAN+rVV10 puts Cu's and Ag's filled d levels too high, so such a compound's gap is typically 1 to 2 eV too narrow, and can close.", "With spin–orbit coupling a gap in r²SCAN+rVV10 is usually too narrow, so it needn't be nearer the real one than the gap without."], "structure": {"cell": {"a": 6.518}, "sites": [["Ag", "4a", 0, 0, 0], ["I", "4c", 0.25, 0.25, 0.25]], "relaxed_in": "r²SCAN+rVV10", "starting_structure": "a measured one from the Crystallography Open Database"}, "values": {"electronic_permittivity": 4.41, "refractive_index": 2.1, "principal_refractive_indices": [2.1, 2.1, 2.1], "birefringence": 0.0, "reflectance_below_the_gap": 0.126, "electronic_polarisability_Å3_per_formula_unit": 8.79, "electronic_permittivity_tensor": [[4.41, 0, 0], [0, 4.41, 0], [0, 0, 4.41]], "born_charges_e": [{"site": "Ag", "mean": 1.2}, {"site": "I", "mean": -1.2}]}, "measured": ["Measured: electronic permittivity 4.9 (zincblende).", "Measured: refractive index 2.22 (sphalerite, at 589 nm).", "Measured on AgI (iodyrite, P63mc): size of the birefringence 0.01 (single crystal, at 589 nm)."], "ground_state": {"method": "r²SCAN+rVV10", "program": "dft", "energy_above_hull_meV_per_atom": 22, "magnetic_order": "none"}, "notes_on_the_results": {"notes": ["The remaining notes are on the crystal's structure and ground state.", "The crystal lies 22 meV per atom above another structure of this formula, one from the Materials Project in space group P6_3mc."]}, "run_times": {"this_property": ["HSE06 single point (2 atoms, 4×4×4 k-mesh): 7 s on 16 vCPUs (AMD EPYC).", "HSE06 DFPT permittivity and Born charges with their ground state (2 atoms, 4×4×4 k-mesh, 4×4×4 k-mesh for the field's response in a reduced basis, 8×8×8 k-mesh for the sum of the electric susceptibility, 3×3×3 k-mesh for the exact exchange in that response): 59 s on 16 vCPUs (AMD EPYC).", "Together these used 18 vCPU-minutes."]}}